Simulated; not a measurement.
{"formula": "OsTe2", "space_group": "Pnnm", "property": "point defect", "of": {"defect": "Te vacancy"}, "method": {"name": "r²SCAN supercell at one k-point, searched from several starting structures in PBEsol, corrected for its size, and set against HSE06's band edges", "program": "VASP 6.6.1, with our DFT code for the band edges and the permittivity, and pydefect 0.10.1 for the correction", "known_error": "Seven anion vacancies' levels were 0.6 eV from measured ones on average; formation energies were 0.5 eV off for Schottky and Frenkel pairs, nearly all in halides, and a like calculation of neutral oxygen vacancies was 0.8 eV off."}, "notes": ["Charges from +2 to −4 were calculated, in a supercell of 48 atoms whose images lie 10.6 Å apart. There, at one mean-value k-point, away from Γ, VASP relaxed 23 defect structures with PBEsol, and then, with r²SCAN, the best at each charge that the defect held. A relaxation stops, often at its first step in the second functional, once it is predicted to gain under 4 meV more in the first or 8 meV in the second, and that gain is counted. One that runs out of steps may have up to 50 meV left. The size correction (after Kumagai and Oba) uses a static permittivity of 18 to 27 by axis."], "caution": "Some of these results are doubtful; see the notes after them.", "values": {"host_band_gap_eV": 1.12, "stable_charges": [0, -1, -2], "further_charges_may_be_stable": true, "transition_levels": [{"charges": "0/-1", "above_valence_band_eV": 0.03, "below_conduction_band_eV": 1.1, "kind": "probably a shallow acceptor"}, {"charges": "-1/-2", "above_valence_band_eV": 0.96, "below_conduction_band_eV": 0.17}], "formation_energy_with_fermi_level_at_valence_band_top_eV": {"0": 4.66, "-1": 4.68, "-2": 5.64}, "formation_energy_with_fermi_level_in_mid_gap_eV": 4.12, "growth_for_these_energies": {"favours_the_defect": "most", "chemical_potentials_from_elements_at_0_K_eV": {"Te": -0.22}, "in_equilibrium_with": ["elemental Os"]}, "opposite_growth": {"chemical_potentials_from_elements_at_0_K_eV": {"Te": 0.0}, "in_equilibrium_with": ["elemental Te"], "adds_to_formation_energy_eV": 0.22}, "unpaired_electrons": {"0": 2, "-1": 1, "-2": null}}, "structure": {"cell": {"a": 5.32, "b": 6.436, "c": 4.072}, "sites": [["Os", "2a", 0, 0, 0], ["Te", "4g", 0.2224, 0.367, 0]], "relaxed_in": "r²SCAN", "starting_structure": "a calculated one from the Materials Cloud three-dimensional crystals database, as copied in the data set Massive Atomic Diversity"}, "ground_state": {"method": "r²SCAN", "program": "our DFT code", "energy_above_hull_meV_per_atom": 0, "magnetic_order": "none"}, "notes_on_the_results": {"notes": ["Aligned by the mean electrostatic potential, HSE06's valence-band top lies 0.30 eV below r²SCAN's, and its conduction-band bottom 0.07 eV above r²SCAN's, whose gap is 0.75 eV with the supercell's settings. These values leave out spin–orbit coupling, which narrows the ground state's gap by 0.03 eV. Unless it is said below, a deep level stays put while those edges move, so its depth changes by that edge's shift.", "At a charge of 0 the hole has a wide orbital made of the band's own states, so that hole's energy is counted from the valence-band top, and moves with it from r²SCAN to HSE06. At a charge of −2 the electron has a wide orbital made of the band's own states, so that electron's energy is counted from the conduction-band bottom, and moves with it from r²SCAN to HSE06.", "At a charge of 0, with two unpaired electrons and 81% of the atoms' spin on one Te and six Os, its 3 nearest Os (at first 2.65 Å away) move about 0.1 Å outwards, and its nearest Te (at first 2.92 Å away) moves by under 0.05 Å on average. At a charge of −1, with one unpaired electron and 53% of the atoms' spin on three Os, its 3 nearest Os (at first 2.65 Å away) move about 0.05 Å outwards, and its nearest Te (at first 2.92 Å away) moves about 0.25 Å inwards. At a charge of −2, its 3 nearest Os (at first 2.65 Å away) move about 0.05 Å outwards, and its nearest Te (at first 2.92 Å away) moves about 0.2 Å inwards.", "The following capture's numbers are only for information, and aren't settled, since a carrier has a wide orbital, which so small a cell confines. At a charge of −2 the defect can capture a hole from the valence-band top, which frees 0.96 eV. The atoms then move, by 1.3 amu^½ Å in mass-weighted distance, and give 0.05 eV to phonons, so the emission peaks at 0.91 eV. Of that relaxation, 0.02 eV is the correction for the cell's size, mostly for the ions' polarisation beyond it. The motion and its forces are only those within the cell. They relax too little within the cell for the phonons' energy to be told from noise, but by a classical estimate the band is 0.12 eV wide at half its height at 300 K. As it came, that energy is 19 meV, for a Huang–Rhys factor of 2.8, which is only for information. The two states' parabolas cross 3.9 eV up, which is the classical barrier to capture without light. Any error in HSE06's gap passes into these energies.", "The spin isn't settled, since with two unpaired electrons the charge of −2 lies only about 0.07 eV higher than with none. This method has missed carriers that trap themselves on low-spin Co in its oxides, so it may miss one on Os here, and a level near a band edge may in truth be deeper. That near the conduction-band bottom, and at so high a charge, (−1/−2) may not lie in the gap at all, given the error of the correction for the cell's size.", "These further numbers aren't settled. A state at a charge of +2 isn't counted, since a carrier is too loosely held for this method to be trusted on its energy. If it is counted, then by r²SCAN's own states, at +2, +1, 0, −1, −2, −3 and −4, (+2/−1) lies 0.04 eV above the valence-band top. A carrier in a wide orbital is counted from its band edge there, and moves with it from r²SCAN to HSE06. The energy of so spread a hole depends on the cell. At its one k-point, the perfect crystal's highest filled level lies 0.38 eV below the valence-band top.", "With the Fermi level at the valence-band top, the formation energy is 6.82 eV at a charge of −3 and 8.28 eV at −4. By these runs those charges are never stable, and in a larger cell the defect may not keep them.", "The level (0/−1) is probably shallow, since nearly all of its depth is the correction for the cell's size. Each charge's spin was chosen at a k-point that splits degenerate levels, and in PBEsol unless another came close there, so a higher one may be the true one.", "The remaining notes are on the crystal's structure and ground state.", "Without spin–orbit coupling, a narrow gap in r²SCAN of a compound of Sb, Te, Hg or Tl can be too wide as well as too narrow."]}, "run_times": {"this_property": ["Our DFT code, r²SCAN single point (6 atoms, 72 k-points): 5 s on 4 vCPUs (AMD EPYC).", "Our DFT code, HSE06 single point with band energies (6 atoms, 128 k-points, bands at 6 k-points): 76 s on 16 vCPUs (Intel Xeon).", "Our DFT code, HSE06 single point (6 atoms, 128 k-points): 75 s on 16 vCPUs (Intel Xeon).", "Our DFT code, r²SCAN single point with band energies (6 atoms, 180 k-points, bands at 4 k-points): 7 s on 4 vCPUs (AMD EPYC).", "Our DFT code, r²SCAN DFPT Γ-point phonons, permittivity and Born charges with their ground state (6 atoms, 160 k-points, further k-points of its own for the field's response): 35 s on 16 vCPUs (AMD EPYC).", "pydefect, finite-size charge corrections, 30 runs: 2 to 4 s each on 4 vCPUs, summing to 78 s.", "Its runs, timed or not, include those on the perfect crystal, and any on an element, but not those behind its hull of competing phases."]}}